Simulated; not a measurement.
{"formula": "LaPdPtIn", "space_group": "R3m", "property": "electric field gradients and quadrupole couplings", "method": {"name": "r²SCAN", "program": "our DFT code", "known_error": "These runs use's own PAW data, which differ from the ground state's."}, "notes": ["The gradients are for atoms at rest. Vzz is the tensor's principal value of largest size. A coupling is the size of eQVzz/h, for the isotope's tabulated quadrupole moment Q (Stone, IAEA, INDC(NDS)-0833, 2021).", "Spin–orbit coupling is left out, which can move the gradients at and beside Pt and In. In our tests it moved some heavy elements' by next to nothing, and Bi's in Bi₂Se₃ by over half.", "We haven't compared a gradient at Pt with measurement, so the known error doesn't cover it."], "caution": "Some of these results are doubtful; see the notes after them.", "values": {"sites": {"La": {"Vzz_1e21_V_per_m2": -9.32, "asymmetry": 0.0, "isotope": "139La", "quadrupole_coupling_size_MHz": 46.4, "highest_NQR_line_MHz": 9.95}, "Pd": {"Vzz_1e21_V_per_m2": 8.97, "asymmetry": 0.0, "isotope": "105Pd", "quadrupole_coupling_size_MHz": 143, "highest_NQR_line_MHz": 43.0}, "Pt": {"Vzz_1e21_V_per_m2": 22.8, "asymmetry": 0.0, "Vzz_axis": "along c (towards a neighbouring La)"}, "In": {"Vzz_1e21_V_per_m2": 19.0, "asymmetry": 0.0, "isotope": "115In", "quadrupole_coupling_size_MHz": 355, "highest_NQR_line_MHz": 59.2}}}, "structure": {"cell": {"a": 4.643, "c": 14.359}, "sites": [["La", "3a", 0, 0, 0], ["Pd", "3a", 0, 0, 0.2116], ["Pt", "3a", 0, 0, 0.7865], ["In", "3a", 0, 0, 0.4972]], "relaxed_in": "r²SCAN", "starting_structure": "a calculated one from the Alexandria database"}, "ground_state": {"method": "r²SCAN", "program": "our DFT code", "energy_above_hull_meV_per_atom": 32, "magnetic_order": "none"}, "notes_on_the_results": {"notes": ["By Löwdin's projections in our DFT code, Pt's d orbitals hold 9.07 electrons, and dxy + dx²−y² − (dxz + dyz)/2 − dz² is −0.06, with z along the axis of Vzz. These counts move charge from anions to cations, so they compare only between sites with like neighbours, and to about 0.03 electron. A positive imbalance makes Vzz more positive, but uneven p orbitals, which aren't counted, often outweigh it.", "The gradient at Pd and Pt is what is left of large parts that cancel. In our repeats of gradients over 0.3 × 10²¹ V/m² that passed our other checks, our DFT code's and VASP's sizes differed by over a quarter at 3 of 36 sites of Pd.", "At La, Pd and In, a coarser mesh of k-points may change the gradient by up to a quarter, or by 0.04 × 10²¹ V/m² where it is small."]}, "run_times": {"this_property": ["Our DFT code, r²SCAN single point with electric field gradients (4 atoms, 12,096 k-points): 8.4 min on 4 vCPUs (Intel Xeon).", "Our DFT code, r²SCAN single point with electric field gradients on a coarser k-mesh as a check (4 atoms, 5,488 k-points): 95 s on 4 vCPUs (Intel Xeon).", "Our DFT code, r²SCAN single point (4 atoms, 14×14×14 k-mesh): 84 s on 4 vCPUs (Intel Xeon).", "Together these used 45 vCPU-minutes."]}}